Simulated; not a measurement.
{"formula": "Gd3CoAl3Ge2", "space_group": "P-62m", "property": "plasma frequency and Fermi velocity", "method": {"name": "r²SCAN", "program": "The DFT code and BoltzTraP2 26.3.1", "known_error": "In our tests on 28 metals, its plasma frequencies missed the measured ones by 13% in the median and were mostly too high, most of all in the magnets Fe and FeSn, at 1.7 and 2.6 times the measured."}, "notes": ["BoltzTraP2 interpolated the bands from 126 irreducible k-points. The sums over the Fermi surface are at 300 K, without spin–orbit coupling. The plasma frequency is Drude's, unscreened. All electrons are taken to have one mean free path λ, which isn't calculated. Correlations that make electrons heavier are left out.", "These are the figures of the magnetic order that is given, and can change much with that order.", "The remaining notes are on the crystal's structure and ground state.", "r²SCAN can give a metal moments that are too large, or that the real one lacks, and can choose the wrong order."], "values": {"plasma_frequency_eV": 2.28, "rms_fermi_velocity_1e5_m_per_s": 4.06, "resistivity_times_mean_free_path_1e-16_ohm_m2": 40.8, "lowest_plasma_frequency_eV": 2.22, "highest_plasma_frequency_eV": 2.38, "resistivity_times_mean_free_path_along_best_axis_1e-16_ohm_m2": 36.2, "resistivity_times_mean_free_path_along_worst_axis_1e-16_ohm_m2": 43.5}, "structure": {"cell": {"a": 6.959, "c": 4.207}, "sites": [["Gd", "3f", 0.4013, 0, 0], ["Co", "1a", 0, 0, 0], ["Al", "3g", 0.774, 0, 0.5], ["Ge", "2d", "1/3", "2/3", 0.5]], "relaxed_in": "r²SCAN", "starting_structure": "a calculated one from the Open Quantum Materials Database"}, "ground_state": {"method": "r²SCAN", "program": "dft", "energy_above_hull_meV_per_atom": 0, "magnetic_order": "antiferromagnetic"}, "notes_on_the_results": {"notes": ["The plasma frequency is 2.22 eV in the ab plane and 2.38 along c, with a root mean square of 2.28. On their own k-mesh, these sums have 0.24 states per eV and atom at the Fermi level.", "The resistivity times λ is 43.5 × 10⁻¹⁶ Ω m² in the ab plane and 36.2 along c, with a harmonic mean of 40.8."]}, "run_times": {"this_property": ["r²SCAN single point with band energies, 5 runs (18 atoms, 294 k-points, spin-polarised): from 34 s (bands at 32 k-points) to 3.0 min (bands at 320 k-points) on 16 vCPUs (AMD EPYC), summing to 9.0 min.", "BoltzTraP2, band interpolation and Boltzmann transport, 3 runs (18 atoms, 20 bands): from 2 s (32 irreducible k-points) to 3 s (126 irreducible k-points) on 4 vCPUs (AMD EPYC), summing to 8 s.", "Together these used 2.4 vCPU-hours."]}}